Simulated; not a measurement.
{"title": "Diffusion of Cr through CsCl-type RuSi, by Si vacancies", "series": ["Cr in silicides, on a non-metal's site", "Guests in CsCl-type RuSi, on the Si site"], "method": "Plane-wave PAW DFT in our DFT code, in a neutral periodic cell of the ideal crystal, of fixed size, at 0 K, with no zero-point energy or spin–orbit coupling. The learned potential PET-OMat-S 1.0 proposed starting structures, and gives none of the values. r²SCAN relaxed them with quicker settings: a 2×2×2 k-mesh, a smearing of 0.2 eV, coarser grids, larger cores for a host's late metals, and plane waves that fade out around 390 eV. r²SCAN's energies are single points at those structures, on a 6×6×6 mesh (interpolated from a coarser one) with that cutoff at 510 eV and a search for lower electronic and magnetic states, and are extrapolated from a smearing of 0.1 eV to none. PBEsol, RPBE and optB86b-vdW gave single points on the coarse mesh, with spin only where r²SCAN has moments and with those structures stretched to each one's own lattice, and take r²SCAN's correction for the mesh.", "search": "The potential found 14 forms and tried 77 paths between them. r²SCAN then made 13 relaxations, screened the saddles that could matter by single points, and made 2 climbing-image elastic bands, from bent starts. No saddle's vibrations were calculated. The search allows one vacancy, within 5.3 Å of the guest, and at most one host atom on a wrong site, so it leaves out clusters of vacancies. This is diffusion through the perfect lattice, while in a real film grain boundaries are often much faster.", "definitions": "The migration barrier is the highest saddle of the lowest path found on which the guest can travel without end, over the defect's lowest form. The pair has to travel as a whole, so the vacancy must also get round the guest, or leave it and come back. A binding energy is positive where the two attract. The activation energies are the highest saddle over the lone guest on its site, with and without the cost of making the vacancy, and hold at low temperature while few guests are paired. But where a vacancy costs less than the binding energy, most guests on these sites are paired in equilibrium, so the one with equilibrium vacancies counts from the pair, and equals the migration barrier. Clusters aren't allowed for. A guest that prefers another sort of site has to pay that difference too. A removed host atom goes to a reservoir at either of two limits. Each is where the host meets that pure element (hexagonal close-packed Ru; diamond-cubic Si) or, if that comes first, where the other element's vacancies cost nothing. Each method has its own limits, which are named as in r²SCAN. These are outer bounds, which ignore antisites, the host's other compounds and any that the guest would form. A relaxation volume is by how much the defect would swell a free crystal, and directions are on the conventional cell's three axes.", "known_errors": "Against measurements, the main method's activation energies with equilibrium vacancies, taken at a pure element's chemical potential or midway between the two and not at these records' narrower limits, were 51% off on average (2.25 eV, and at worst 101% too high, for Mo in MoSi₂) for 10 cases in TiC, ZrC, NbC, NiAl, MoSi₂, TiSi₂, CoSi₂ and TiN, and 9 were too high. That misses our mark for the values. The other functionals erred alike. The cell's size and the search's limits explain a part. The rest, which wasn't tested, is probably that real samples are off stoichiometry, and diffuse by clusters of defects or along boundaries. So diffusion in a real film may be many decades faster. The barrier wasn't checked apart from the other terms. In tests, a final mesh 1.6 times as dense moved 9 barriers by 0.01 eV on average (0.4% of their size, and 0.03 eV at most), and 21 vacancies' formation energies by 0.03 eV on average (1.4% of their size, and 0.13 eV at most). Cells of twice the size moved 14 barriers by 0.09 eV on average (3.0% of their size, and 0.39 eV at most), and 12 vacancies' formation energies by 0.07 eV on average (2.3% of their size, and 0.29 eV at most). VASP in our DFT code's place moved 7 barriers by 0.01 eV on average (0.3% of their size, and 0.02 eV at most), and 4 vacancies' formation energies by 0.01 eV on average (0.3% of their size, and 0.02 eV at most). The search can miss a lower path or form. Of 53 routes that a test searched again, twice as hard and with other potentials, 4 ended with a saddle or a resting form over 0.1 eV lower, and 2 with one that much higher, by up to 23% of the barrier. Binding energies are less sure in proportion. The denser mesh moved 7 of them by 0.03 eV on average (9% of their size, and 0.06 eV at most), and the larger cells moved 10 by 0.04 eV (10%, and 0.14 eV at most).", "host": {"name": "CsCl-type RuSi", "structure": "CsCl type", "space_group": "Pm-3m (221)", "r²SCAN lattice constants, Å": [2.914, 2.914, 2.914], "r²SCAN bulk modulus, GPa": 279, "supercell": "108 sites, at least 12.36 Å from their images", "formation energy, eV per atom": {"r²SCAN": -0.65, "PBEsol": -0.71, "RPBE": -0.6, "optB86b-vdW": -0.59}, "r²SCAN mean Bader charges, e": {"Ru": -0.78, "Si": 0.78}, "r²SCAN chemical potentials, in eV from the pure elements'": {"Si-rich": {"Ru": -1.3, "Si": 0.0}}}, "values": {"migration barrier, eV": {"r²SCAN": 3.97, "PBEsol": 3.92, "RPBE": 3.54, "optB86b-vdW": 3.65}, "vacancy's formation energy, eV": {"against pure Si": {"PBEsol": 0.92, "RPBE": 0.47, "optB86b-vdW": 0.6}, "Ru-rich (where Si vacancies cost nothing)": {"r²SCAN": 0.0, "PBEsol": 0.0, "RPBE": 0.0, "optB86b-vdW": 0.0}, "Si-rich": {"PBEsol": 0.92, "RPBE": 0.47, "optB86b-vdW": 0.6}}, "activation energy with equilibrium vacancies, eV": {"Ru-rich (where Si vacancies cost nothing)": {"r²SCAN": 4.01, "PBEsol": 3.92, "RPBE": 3.54, "optB86b-vdW": 3.65}, "Si-rich": {"r²SCAN": 4.28, "PBEsol": 4.84, "RPBE": 3.95, "optB86b-vdW": 4.19}}, "binding energy of the lowest pair, eV": {"r²SCAN": -0.04, "PBEsol": 0.0, "RPBE": 0.06, "optB86b-vdW": 0.06}, "activation energy at a fixed concentration of vacancies, eV": {"r²SCAN": 4.01, "PBEsol": 3.92, "RPBE": 3.48, "optB86b-vdW": 3.59}, "r²SCAN binding energy of a pair 5.05 Å apart, partly with the quicker settings, eV": -0.05, "the path's highest hop that moves the guest": {"in which": "the guest moves 2.82 Å", "its top over the lowest pair, eV": {"r²SCAN": 3.97, "PBEsol": 3.92, "RPBE": 3.54, "optB86b-vdW": 3.65}}, "directions": "That barrier is for travel in all three dimensions."}, "rates": {"about": "Each is log₁₀ of a rate in s⁻¹, as ν exp(−E/kT) with that functional's energy. ν is 6.4 THz, the frequency in a sine-shaped well of the limiting hop's r²SCAN height, length and mass. That leaves out the entropy and the number of equivalent hops, which can add two or more decades, and an error of 0.1 eV is 0.75 decades at 400 °C.", "one pair's passages over the highest saddle": {"100 °C": {"r²SCAN": -40.8, "PBEsol": -40.1, "RPBE": -35.0, "optB86b-vdW": -36.5}, "400 °C": {"r²SCAN": -16.9, "PBEsol": -16.5, "RPBE": -13.7, "optB86b-vdW": -14.5}, "800 °C": {"r²SCAN": -5.8, "PBEsol": -5.6, "RPBE": -3.8, "optB86b-vdW": -4.3}}}, "the lowest form, in r²SCAN": {"form": "The guest is on a site of Si, 0.01 Å from its centre. Empty site: Si (4.1 Å from the guest).", "guest's nearest atoms' distances, Å": {"Ru": [2.55, 2.55, 2.56, 2.57, 2.57, 2.57, 2.57, 2.57], "Si": [2.86, 2.86, 2.87, 2.87, 2.88, 2.88]}, "guest's Bader charge, e": 0.95, "guest's Bader volume, Å³": 8.9, "guest's moment, μB": 2.43, "relaxation volume, Å³": -4.9, "atoms around the guest (x y z from it, Å)": "Ru 1.45 1.52 1.45; Ru 1.45 -1.52 1.45; Ru 1.47 1.47 -1.49; Ru 1.47 -1.48 -1.49; Ru -1.49 1.47 1.48; Ru -1.49 -1.47 1.48; Ru -1.49 1.48 -1.49; Ru -1.49 -1.48 -1.49; Si 0.01 2.86 0.01; Si 0.01 -2.86 0.01; Si 2.86 0.00 0.09; Si 0.09 0.00 2.87; Si -0.01 0.00 -2.88; Si -2.88 0.00 -0.01"}, "the highest saddle, in r²SCAN": {"on a hop in which": "the guest moves 2.82 Å", "guest's nearest atoms' distances, Å": {"Ru": [2.34, 2.35, 2.36, 2.36]}, "guest's Bader charge, e": 0.82, "guest's Bader volume, Å³": 11.8, "guest's moment, μB": 3.12, "relaxation volume, Å³": 3.1, "atoms around the guest (x y z from it, Å)": "Ru 1.63 0.00 -1.68; Ru 1.62 0.00 1.69; Ru -1.67 0.00 -1.66; Ru -1.67 0.00 1.67; Si 2.82 -1.44 0.01; Si 2.82 1.44 0.01; Si -0.02 1.46 -2.86; Si -0.02 -1.46 -2.86; Si -2.87 1.45 0.01; Si -2.87 -1.45 0.01; Si -0.02 -1.46 2.87; Si -0.02 1.46 2.87"}, "path": {"about": "Energies here are r²SCAN's with the quicker settings, over form A, which is the lowest with the final ones. These hops can be repeated without end, and each round advances the guest by 2.06 Å along [1 0 -1] on average.", "forms": {"A": {"energy, eV": 0.0, "form": "The guest is on a site of Si, 0.01 Å from its centre. Empty site: Si (4.1 Å from the guest)."}, "B": {"energy, eV": 0.39, "form": "The guest is on a site of Si, 0.05 Å from its centre. Empty site: Si (2.9 Å from the guest)."}}, "hops": [{"from": "A", "to": "B", "in which": "an atom of Si moves 2.72 Å", "top, eV": 2.07}, {"from": "B", "to": "B", "in which": "the guest moves 2.82 Å", "top, eV": 3.95}, {"from": "B", "to": "A", "in which": "an atom of Si moves 2.72 Å", "top, eV": 2.07}]}, "run_times": ["r²SCAN relaxation of the perfect supercell, in our DFT code (108 atoms): 90 s on 16 vCPUs (Intel Xeon).", "r²SCAN single points at the full cutoff, on the fine mesh with a search for lower electronic states, and on the coarse mesh, in our DFT code, 5 runs (107 to 108 atoms): 30 to 50 s each on one H100.", "single points in PBEsol, RPBE, optB86b-vdW, in our DFT code, 4 runs (107 to 108 atoms): 10 to 49 s each on one H100.", "relaxations of a reference crystal or molecule in each functional, in our DFT code, 8 runs (2 to 8 atoms): 6 to 24 s each on 8 vCPUs (AMD EPYC).", "a search for forms and paths with the learned potential PET-OMat-S 1.0, which only proposes structures (107 atoms): 649 s on 8 vCPUs (AMD EPYC).", "a stretch of the search for the lowest path, which is many r²SCAN relaxations and elastic bands, in our DFT code (107 atoms): 141 s on one H100.", "a search for single sites' forms with the learned potential PET-OMat-S 1.0, which only proposes structures, 2 runs (107 to 108 atoms): 74 to 144 s each on 4 vCPUs (AMD EPYC, Intel Xeon).", "r²SCAN relaxations of one site, in our DFT code, 2 runs (107 to 108 atoms): 81 to 217 s each on 8 vCPUs (AMD EPYC, AMD EPYC 9755)."]}